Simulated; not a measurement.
{"formula": "NaAgF5", "space_group": "C2/c", "property": "Bader charges", "method": {"name": "r²SCAN, with Bader's analysis of the density", "program": "our DFT code", "known_error": "In our tests on over 100 crystals, our DFT code's and VASP's mean charges of an element differed by 0.01 e in the median, and by about 0.3 e at most, in perchlorates, where our DFT code's match a calculation with all the electrons."}, "notes": ["A Bader charge is not an oxidation state: in a salt it's usually smaller, and in an alloy it also counts how the atoms share the space.", "Our own script averages the atoms' charges, and gives any maximum of the density on a bond between two like atoms of a non-metal or metalloid to those atoms.", "Electrons between the atoms, as in an electride, count as an atom's unless the density has a maximum there.", "The remaining notes are on the crystal's structure and ground state.", "The crystal's structure is within 0.1 Å of space group Immm."], "caution": "The crystal's structure or ground state is in some doubt; see the notes after the results.", "values": {"mean_charges_e": {"Na": 0.93, "Ag": 1.84, "F": -0.55}, "mean_basin_volumes_Å3": {"Na": 8.9, "Ag": 10.8, "F": 16.9}}, "structure": {"cell": {"a": 9.209, "b": 6.368, "c": 8.219, "beta": 116.47}, "sites": [["Na", "4e", 0, 0.4993, 0.25], ["Ag", "4a", 0, 0, 0], ["F", "4e", 0, 0.0015, 0.25], ["F", "8f", 0.0038, 0.3012, 0.001], ["F", "8f", 0.2303, 0.0056, 0.615]], "relaxed_in": "r²SCAN", "starting_structure": "a calculated one from the Alexandria database"}, "ground_state": {"method": "r²SCAN", "program": "our DFT code", "energy_above_hull_meV_per_atom": 19, "magnetic_order": "none"}, "notes_on_the_results": {"notes": ["The basins leave out 4% of the cell, where the density is under 0.001 electrons per bohr³.", "The remaining notes are on the crystal's structure and ground state.", "The crystal's relaxation moved far from the starting structure.", "The ground state's bands, in r²SCAN, touch or overlap only slightly, and that functional can close a real gap."]}, "run_times": {"this_property": ["Our DFT code, r²SCAN single point with Bader charges (14 atoms, 384 k-points): 15 s on 16 vCPUs (Intel Xeon)."]}}